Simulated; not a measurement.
{"formula": "Cs2LiGdBr6", "space_group": "Fm-3m", "property": "Mössbauer parameters", "of": {"nucleus": "155Gd"}, "method": {"name": "r²SCAN+rVV10", "program": "dft", "known_error": "In our tests its isomer shifts missed 17 measured ones by 0.02 mm/s on average, of a range of 0.7."}, "notes": ["The parameters are for atoms at rest. Velocities are for the γ ray of 86.5 keV.", "The isomer shift is against a source in SmPd₃, from the density at the nucleus by a straight line that is fitted to the measured shifts of 17 sites. Thirteen of those sites are in closely related silicides, and none is in an oxide.", "The remaining notes are on the crystal's structure and ground state.", "The gap of a halide in r²SCAN+rVV10 is typically 25 to 35% too narrow, by our tests.", "r²SCAN+rVV10 can choose the wrong magnetic order, or give one to a crystal that really has none."], "caution": "The crystal's structure or ground state is in some doubt; see the notes after the results.", "structure": {"cell": {"a": 11.004}, "sites": [["Cs", "8c", 0.25, 0.25, 0.25], ["Li", "4a", 0, 0, 0], ["Gd", "4b", 0.5, 0.5, 0.5], ["Br", "24e", 0.2457, 0, 0]], "relaxed_in": "r²SCAN+rVV10", "starting_structure": "a calculated one from the Open Quantum Materials Database"}, "values": {"sites": {"Gd": {"isomer_shift_mm_per_s": 0.52, "quadrupole_coupling_mm_per_s": 0}}}, "ground_state": {"method": "r²SCAN+rVV10", "program": "dft", "energy_above_hull_meV_per_atom": 0, "magnetic_order": "ferromagnetic", "kind_of_order_is_decided_in_this_method": false}, "notes_on_the_results": {"notes": ["No hyperfine field is given, since in our tests at Eu and Gd its contact part was 3 to 8 times the whole measured field.", "The remaining notes are on the crystal's structure and ground state.", "The magnetic order is undecided, since the lowest states are too close to rank with confidence. The spins lie 7.8 Å or more apart and hardly couple, so they would be paramagnetic at all but the lowest temperatures."]}, "run_times": {"this_property": ["r²SCAN+rVV10 single point with electric field gradients (10 atoms, 128 k-points, spin-polarised): 58 s on 4 vCPUs (Intel Xeon)."]}}